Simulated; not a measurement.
{"step": "MoO(NH)(OH)* → MoO(NH)* + OH*", "face": "β-Mo₂N(001)", "about": "Part of a network of reactions for the thermal atomic layer deposition of Mo2N on itself. The slab was cut from the crystal at rev-vdW-DF2's lattice (a = 4.244, c = 7.987 Å), and is 10.3 Å thick, with its lowest 67% of atoms held and Mo and N outermost. In rev-vdW-DF2 it had the lowest surface energy of 12 endings with the film's own formula, of 8 low-index faces that aren't polar, each in its smallest cell. In rev-vdW-DF2's tests of this slab with Cl, CO and an adatom, a finer k-mesh than the energies' moved an energy of adsorption by up to 0.03 eV (1.3%), a wider cell (where the site was the same) by 0.01 eV (0.4%), and more held layers by 0.01 eV (0.6%), where the percentages are of those energies' mean size. In rev-vdW-DF2 3.5% of the bulk crystal's phonon modes are imaginary, down to 125i cm⁻¹, so it may distort, though this slab didn't. By that functional's static energies this ending would take up more N wherever the film is stable, so a lone fragment here binds to a face that would probably be partly covered. Vibrations are taken on a rigid slab, so by the reduced mass the stretch of a bond to one of its N, other than H's, can be a quarter or more too low. The film is taken to be this form of the crystal, though it may grow in another, or be amorphous.", "method": "Plane-wave PAW DFT in our DFT code. rev-vdW-DF2 made the structures and vibrations, from starts that learned potentials proposed, and r²SCAN+rVV10, optB88-vdW and RPBE are single points on those structures. optB88-vdW is close kin to rev-vdW-DF2, so their agreement shows little, and RPBE has no dispersion, so it binds large fragments too weakly. A star marks what is adsorbed. Each fragment is alone in its cell on a clean face, where a film that grows is crowded and rough. Energies are electronic, with no zero-point energy unless they say so. The slab is Mo72N36, with its lowest 72 atoms held, in a cell of 1.08 nm² by 25 Å, with a dipole correction. Its k-mesh is 2×2 shifted for structures and 3×3 shifted for energies, which are extrapolated from a Gaussian smearing of 0.2 eV. Each energy had a search for lower electronic states. rev-vdW-DF2's also tested for a magnet, and the other methods have spin only where it found one. Wavenumbers are with the slab held still, so by the reduced mass the stretch of a bond to one of its atoms is too low, by up to about half where that atom is much the lighter. Reactants and products are each at their lowest found, and apart, from runs that aren't among those timed here. Atoms count as bonded within 1.22 times the sum of their covalent radii plus 0.1 Å, and hollows of different stacking aren't told apart.", "search": "The learned potential PET-MAD began 18 scans and 40 guesses with the bonds half made, and refined the lowest, which it also tried at 24 other places. Another learned potential climbed from 32 copies of the lowest tops. DFT tried 2 of the lowest paths, and a lower one may exist. Moves between sites and conformers are taken to be faster than the step. One calculator jumped between all these structures, which is the likely cause of any warning on its trajectory's energy.", "known_errors": ["Against 15 barriers of small molecules on Ru, Rh, Ir and NiAl, derived from measurements (three are those of functionals that match molecular beams, one of them RPBE), the mean absolute error was 0.41 eV (46% of the mean size) in rev-vdW-DF2, 0.50 (55%) in r²SCAN+rVV10, 0.35 (39%) in optB88-vdW and 0.16 (18%) in RPBE. On average rev-vdW-DF2 put the 7 from the gas 0.56 eV (77%) too low, the 5 splittings on the surface 0.29 eV (31%) too low and the 3 recombinations 0.28 eV (22%) too high. In rev-vdW-DF2, 29 differences between them of over 0.2 eV (0.87 on average) were 58% off, and 86% had the right sign. So rev-vdW-DF2 missed our pass mark (0.2 eV and 25%, with differences under 50% off and 85% right in sign). RPBE met it. Trends between faces are barely tested. No measured case had a halogen, a precursor or a large ligand, or was on Mo or a silicide.", "In all 26 whole reactions that were checked against tabulated enthalpies (of metal halides, carbonyls and RuO₄), all four methods put the way from the gaseous precursor to the film too far uphill, by a mean 1.6 to 1.9 eV a molecule (47% to 57% of the mean size). Their spread doesn't show this error, and how it's shared among the steps is unknown.", "A random 162 steps were searched again on PET-MAD alone, about three times as hard and from another seed. In rev-vdW-DF2 its top was over 0.1 eV lower (about 14% of a typical barrier) in 24, and that much higher in 11. Only 10 of the lower ones were converged saddles that lead to the products, and those were at most 0.5 eV lower.", "As a test of the program alone, VASP made r²SCAN+rVV10 single points on the same structures for 1099 steps of smaller fragments without spin. Its barriers differed from our DFT code's by a mean 0.004 eV (0.6% of their mean size), and by at most 0.03."], "outcome": "The top is a saddle that was converged on DFT's forces, with a negative curvature along its mode. DFT relaxations from its two sides gave the structures before and after it. Those could stop at 0.05 eV/Å, so either may be a shelf and no true minimum.", "top_above_the_reactants_eV": {"r²SCAN+rVV10": 0.52, "optB88-vdW": 0.51, "RPBE": 0.5}, "reaction_energy_eV": {"rev-vdW-DF2": -0.04, "r²SCAN+rVV10": -0.05, "optB88-vdW": -0.02, "RPBE": -0.01, "range": "0.04 eV, of values near zero (0.03 eV without RPBE)", "signs": "too near zero to tell"}, "rates": {"about": "By transition-state theory, at kT/h over the highest in free energy of the top and the two sides, with no tunnelling, diffusion or count of equivalent paths. Where two fragments meet, a constant is per site, and is to be multiplied by both coverages. The adsorbate's atoms vibrate harmonically on a rigid slab, with imaginary modes and those under 50 cm⁻¹ raised to that, which understates the entropy of what is loosely bound.", "°C": [200, 300, 400], "forward": {"rev-vdW-DF2_zero_point_change_to_the_top_eV": -0.03, "rev-vdW-DF2_prefactor_over_the_top_at_300_°C_per_s": "6.3e+12", "log10_rate_constant_per_s": {"rev-vdW-DF2": [7.3, 8.3, 9.0], "r²SCAN+rVV10": [7.5, 8.5, 9.1], "optB88-vdW": [7.7, 8.6, 9.2], "RPBE": [7.7, 8.6, 9.3], "range": [0.4, 0.3, 0.3], "range_without_RPBE": [0.4, 0.3, 0.2]}}, "backward": {"rev-vdW-DF2_zero_point_change_to_the_top_eV": -0.02, "rev-vdW-DF2_prefactor_over_the_top_at_300_°C_per_s": "6.9e+12", "log10_rate_constant_per_s": {"rev-vdW-DF2": [6.8, 7.9, 8.6], "r²SCAN+rVV10": [7.0, 8.0, 8.8], "optB88-vdW": [7.4, 8.4, 9.1], "RPBE": [7.6, 8.6, 9.2], "range": [0.8, 0.7, 0.6], "range_without_RPBE": [0.6, 0.5, 0.5]}}}, "in_rev-vdW-DF2": {"apart": {"MoO(NH)(OH)*": "Mo to 4 Mo; N to 1 Mo; O to 1 Mo (×2)", "MoO(NH)*": "Mo to 4 Mo; N to 1 Mo; O to 1 Mo", "OH*": "O to 2 Mo"}, "along_the_path": {"before": {"eV_against_the_top_on_the_structures_mesh": -0.39, "parting_Mo1–O4_Å": 2.01, "bonded": "Mo to 4 Mo; N to 1 Mo; O to 1 Mo (×2)"}, "top": {"eV_against_the_top_on_the_structures_mesh": 0.0, "parting_Mo1–O4_Å": 3.25, "bonded": "Mo to 4 Mo; N to 1 Mo; O to 1 Mo (×2)"}, "after": {"eV_against_the_top_on_the_structures_mesh": -0.33, "parting_Mo1–O4_Å": 3.8, "bonded": "Mo to 4 Mo; N to 1 Mo; O to 2 Mo; O to 1 Mo"}}, "at_the_top": {"bonds_to_the_slab_Å": {"Mo1–Mo(s)": [2.5, 2.73, 2.73, 3.03], "N2–Mo(s)": [2.08], "O4–Mo(s)": [2.02], "O6–Mo(s)": [2.01]}, "own_bonds_Å": {"Mo1–N2": 1.91, "N2–H3": 1.02, "O4–H5": 0.98, "Mo1–O6": 1.85}, "bader_charge_e": -1.4, "bader_charges_e": {"Mo1": 1.05, "N2": -1.23, "H3": 0.36, "O4": -1.1, "H5": 0.53, "O6": -1.01}, "work_function_eV": {"clean": 4.15, "with_it": 4.28}, "d_band_centre_of_the_bonded_atoms_when_clean_eV": -0.3, "largest_move_of_a_slab_atom_Å": 0.17, "wavenumbers_cm-1": "106i 108 137 164 197 223 235 393 396 410 462 568 670 703 719 734 3411 3589", "structure_Å": "Mo1 0.00 0.00 1.57; N2 -1.53 1.10 1.91; H3 -2.25 1.33 2.60; O4 -2.49 -2.09 1.60; H5 -2.66 -1.27 2.12; O6 1.09 -1.48 1.83; Mo(s) -1.76 -1.69 -0.23; Mo(s) 1.21 1.22 -0.24; Mo(s) -1.69 1.27 -0.16; Mo(s) 1.18 -1.75 -0.17"}}, "doubts": ["Some of these results are doubtful; see the notes after them."], "notes_on_the_results": {"doubts": ["The top had the program's warning on its electronic state: density in vacuum."]}, "run_times": ["a search for a fragment's poses with the learned potential PET-MAD (114 atoms): 1,010 s on 16 vCPUs (AMD EPYC).", "a search for a step's saddles with the learned potential PET-MAD (114 atoms): 1,910 s on 16 vCPUs (Intel Xeon).", "rev-vdW-DF2 search for a saddle and its ends in our DFT code, with the learned potential PET-MAD choosing the steps (114 atoms): 2,693 s on 16 vCPUs (Intel Xeon).", "rev-vdW-DF2 relaxation of a slab in our DFT code (108 atoms): 56 s on 16 vCPUs (AMD EPYC).", "rev-vdW-DF2 single point on a slab in our DFT code, with a search for lower electronic states, 3 runs (108 to 114 atoms): 35 to 1,044 s each on 16 vCPUs (AMD EPYC, Intel Xeon).", "r²SCAN+rVV10 single point on a slab in our DFT code, with a search for lower electronic states, 2 runs (108 to 114 atoms): 285 to 332 s each on 16 vCPUs (Intel Xeon).", "optB88-vdW single point on a slab in our DFT code, with a search for lower electronic states, 2 runs (108 to 114 atoms): 105 to 247 s each on 16 vCPUs (AMD EPYC, Intel Xeon).", "RPBE single point on a slab in our DFT code, with a search for lower electronic states, 2 runs (108 to 114 atoms): 52 to 180 s each on 16 vCPUs (AMD EPYC, Intel Xeon).", "searches for saddles and their ends with a learned potential, and not DFT (114 atoms): 47 s on one shared H100.", "rev-vdW-DF2 force constants of an adsorbate by finite differences in our DFT code (114 atoms): 1,165 s on 16 vCPUs (AMD EPYC)."]}